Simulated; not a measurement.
{"property": "binding of a point defect to a dislocation", "host": "InP", "host_structure": "zinc-blende", "dislocation": "perfect 60° dislocation", "burgers_vector": "1/2⟨110⟩, 4.18 Å long", "line": "⟨110⟩", "glide_plane": "{111}", "core": "In core", "form": "glide set, with a 5/7 ring and a single period (rings as seen along the line)", "defect": "Si in place of In", "series": ["Substitutes for In, and its vacancy, at the perfect 60° dislocation (In core) in InP, by defect", "Si in place of In at the dislocations of InP, by dislocation"], "definition": "The defect's energy in the perfect crystal less that at its best place found at the core, each over the same cell without it, so that a positive value means attraction. The defect is defined by the atoms added and removed, and may take any shape. The main value has the Fermi level at the middle of each method's own gap, and on each side the charge that HSE06 makes stable there, among those found. The cores' own bands keep their filling.", "cell": "A periodic cell of 576 atoms, 16.7 Å long along the line, has two straight dislocations of opposite sign. Each lies 20 Å from the nearest other, and the cell was strained to cancel its mean stress, except along the line. They were begun undissociated, and the cell is too small for widely split partials. The two cores are chemically unlike, and can carry opposite charges, which shifts each one's electrostatic potential. One dislocation takes the defect.", "method": "Plane-wave PAW DFT in our DFT code, at 0 K, with no vibrations or spin–orbit coupling. Every run has a cutoff of 330 eV (the middle of its fade, and below the program's default for many elements) and Gaussian smearing of 0.01 eV. r²SCAN relaxed the structures, at its own lattice. The values in HSE06 and a dielectric-dependent r²SCAN hybrid (10.3% exact exchange, which is 1/ε∞ in r²SCAN) are single points on those. Each supercell's energy follows our DFT code's search for lower electronic states, magnetic ones included. The reference is a perfect supercell of 576 atoms with the same length along the line. Forces are under 0.02 eV/Å, at the k-point (¼, ¼, ¼). Charged cells have Kumagai and Oba's correction, with r²SCAN's static permittivity (a mean of 12.7), and the two cells are aligned by the potential at the atoms farthest from the cores. A charge counts only where our own test finds its carriers bound to the defect, and not spread through the cell or along a core. A carrier that only a hybrid's own relaxation would trap is missed.", "search": "At the core the learned potential PET-MAD made 56 relaxations, from unlike sites and from random leaps. At each charge of the main search another learned potential relaxed 35 starts. DFT relaxed 20 structures: the lowest of those and some sites picked for their strain or bonding, and at other charges its own lowest and some with a bond opened. The perfect crystal was searched likewise, with 5 in DFT.", "known_errors": "This kind of calculation missed its small check against measurements. In Si, r²SCAN binds neutral O 44% and neutral B 90% more strongly than measured, and neutral Au 53% more weakly, though measurements average over sites. A weaker check of sites, mostly against images of nitride alloys, passed with 9 of 10: in eight cases in GaN, AlN and diamond (four from one experiment) r²SCAN puts the solute on the observed side of the core, as its size alone would, and in GaN it picks the dislocation that gathers more Al, but not the one that gathers more Mg. Binding energies in other hosts, and the charge levels, are unchecked. In 15 repeats, a cell with 1.8 times the atoms changed r²SCAN's binding by 0.025 eV (3%) on average, and by up to 0.08 eV (20%) for a charged dopant in GaAs. In 5, a longer line changed it by 0.016 eV (1%) on average. In 29 random cases, two searches from different seeds, one twice as wide and neither with exchanges of atoms, gave main values within 0.05 eV in 25. For a vacancy and an interstitial in SiC they differed by 0.6 and 0.7 eV (19 and 66%). In 6 cases the energy at some charge differed by over 0.1 eV, so the other charges and the levels are less sure. On 67 bindings in 14 semiconductors, r²SCAN in VASP differed by 0.024 eV (2%) on average, and at most by 0.18 eV (43%), for Cu in InP. That leaves out five in which VASP ended in another spin state, and those in which it gave no value. In 58 tests of r²SCAN, PBEsol and RPBE on small cells, these settings gave forces within 0.5% of those at 600 eV with the default cores.", "doubts": ["A charged defect's binding here includes the electrostatic potential of a charged line, which depends on the distance to the other core, and in a real crystal on its screening."], "charge": {"at_the_core": 1, "in_the_perfect_crystal": 1}, "binding_energy_eV": {"r²SCAN": 0.62, "HSE06": 0.65, "dielectric-dependent r²SCAN hybrid": 0.64}, "agreement": "All find attraction. They span 0.03 eV, or 5% of their mean size.", "by_charge": {"+1": {"r²SCAN at the core": "4 P at 2.26–2.30 Å, 0.0 μB", "r²SCAN in the perfect crystal": "4 P at 2.31 Å, 0.0 μB", "binding_eV": {"r²SCAN": 0.62, "HSE06": 0.65}}, "0": {"r²SCAN at the core": "4 P at 2.25–2.27 Å, 1.0 μB", "r²SCAN in the perfect crystal": "leaves electrons in a band"}, "−1": {"r²SCAN at the core": "2 P + 2 In at 2.26–2.79 Å, 0.0 μB", "r²SCAN in the perfect crystal": "3 P at 2.33 Å, 0.0 μB, and metastable, as freeing carriers to a band gains 1.62 eV"}, "−3": {"r²SCAN at the core": "leaves electrons in a band", "r²SCAN in the perfect crystal": "not calculated"}}, "charge_levels": {"about": "Transitions between the charges that count, in eV above the perfect crystal's valence edge, so with no shallow, hydrogen-like ones. HSE06 has only the charges that r²SCAN makes stable in or near its gap, at the core or in the crystal. The core's are given only within the window in which the clean core stays neutral, as judged by the clean array's bands and by opening or forming a bond to trap two carriers, with like trials of one.", "r²SCAN": {"crystal's_gap": 1.03, "in_the_perfect_crystal": "none found", "window": [0.22, 0.89], "at_the_core": {"+1/−1": 0.85}, "binding_eV_with_the_Fermi_level_at_the_window's_ends": [0.62, 0.7]}, "HSE06": {"crystal's_gap": 1.36, "in_the_perfect_crystal": "none found", "window": [0.24, 1.2], "at_the_core": {"+1/−1": 1.12}, "binding_eV_with_the_Fermi_level_at_the_window's_ends": [0.65, 0.81]}}, "by_place": {"about": "r²SCAN's binding at each unlike place that it relaxed, with the charge +1 there and in the perfect crystal.", "columns": ["x from the core's middle (Å)", "y", "the clean site's volume (% over the crystal's)", "nearest atoms", "binding (eV)"], "rows": [[2.0, 4.3, -5.2, "4 P at 2.26–2.30 Å", 0.62], [-1.6, 4.3, -5.5, "4 P at 2.26–2.28 Å", 0.47], [2.6, 1.0, 2.7, "3 P + 1 In at 2.27–2.62 Å", 0.24], [-9.7, -9.6, 0.0, "4 P at 2.30–2.31 Å", 0.02, "between the dislocations"], [0.0, 1.2, 22.7, "2 P + 1 In at 2.24–2.72 Å", -0.24], [-0.1, 1.3, 22.7, "2 P + 1 In at 2.19–2.70 Å", -0.33]]}, "structures_in_r²SCAN": {"about": "Of the main states. Atoms are given in Å from the guest, with z along the line, and at the core y normal to {111}. The crystal's nearest neighbours are 2.56 Å apart. A Löwdin charge depends on its basis, and suits only a comparison of the two places.", "clean_core": {"period_ang": 4.18, "in_8.35_ang_of_line": {"rings_of_3_4_5_or_7_atoms": {"5": 2, "7": 6}, "atoms_without_their_four_usual_neighbours": {"In bonded to 1 In and 2 P": 2, "In bonded to 1 In and 3 P": 2}}, "shortest_and_longest_bonds_ang": {"In–P": [2.48, 2.73], "In–In": [2.75, 2.75]}, "least_and_greatest_bond_angle_deg": [92, 144]}, "at_the_core": {"ang_from_the_core's_middle": 4.7, "side": "the extra half-plane's (compressed)", "clean_site's_Voronoi_volume_percent_over_the_crystal's": -5.2, "clean_site's_neighbours": {"P": 4}, "electron's_potential_energy_at_the_clean_site_over_the_far_atoms'_eV": 0.16, "nearest_atoms": "4 P at 2.26–2.30 Å", "ang_off_its_site": 0.05, "host_atoms_that_moved_over_0.3_bonds": 0, "Lowdin_charge_e": 0.49, "moment_added_to_the_cell_muB": 0.0, "charge_correction_eV": 0.06, "atoms": ["Si 0.00 0.00 0.00", "P 0.02 2.26 0.02", "P 1.04 -0.80 1.84", "P -2.12 -0.77 0.08", "P 1.00 -0.80 -1.91", "In 0.64 -3.36 1.81", "In -1.97 -3.17 1.01", "In 3.51 -0.12 1.85", "In -3.45 0.00 -1.99", "In 2.43 3.18 -0.09", "In -1.15 3.25 -2.04", "In -1.16 3.25 2.12", "In 0.56 -3.35 -2.24", "In -3.47 0.00 2.20", "In 0.01 0.01 4.11", "In 3.47 -0.13 -2.22", "In 0.01 0.01 -4.15"]}, "in_the_perfect_crystal": {"nearest_atoms": "4 P at 2.31 Å", "ang_off_its_site": 0.0, "host_atoms_that_moved_over_0.3_bonds": 0, "Lowdin_charge_e": 0.48, "moment_added_to_the_cell_muB": 0.0, "charge_correction_eV": 0.06, "atoms": ["Si 0.00 0.00 0.00", "P -2.17 -0.77 0.00", "P 0.00 2.31 0.00", "P 1.09 -0.77 1.89", "P 1.09 -0.77 -1.89", "In -1.20 3.35 2.09", "In -3.56 0.02 2.09", "In 1.18 -3.39 2.04", "In 3.58 0.02 2.04", "In -3.56 0.02 -2.09", "In 1.18 -3.39 -2.04", "In -1.20 3.35 -2.09", "In 2.41 3.35 0.00", "In 3.58 0.02 -2.04", "In -2.35 -3.39 0.00", "In -0.03 0.02 4.14", "In -0.03 0.02 -4.14"]}}, "run_times": ["r²SCAN relaxation of the host alone in the dipole's cell, with a search for lower electronic states, in our DFT code (576 atoms): 53 s on one H200.", "a search of a defect's sites and shapes, with the learned potential PET-MAD, 2 runs (576 atoms): 186 to 256 s each on 16 vCPUs (AMD EPYC).", "r²SCAN relaxation of the defect in the dipole's cell, with a search for lower electronic states, in our DFT code, 20 runs (576 atoms): 50 to 157 s each on one H100.", "relaxations with a learned potential, and not DFT, 7 runs (576 atoms): 4 to 15 s each on one shared H100.", "r²SCAN relaxation of the host after the guest has left, in the dipole's cell, with a search for lower electronic states, in our DFT code, 4 runs (576 atoms): 57 to 59 s each on one H100.", "HSE06 single point of the defect in the dipole's cell, with a search for lower electronic states, in our DFT code, 2 runs (576 atoms): 121 to 124 s each on one H100.", "HSE06 single point of the host alone in the dipole's cell, with a search for lower electronic states, in our DFT code (576 atoms): 116 s on one H100.", "r²SCAN relaxation of carriers that the clean core traps, in the dipole's cell, with a search for lower electronic states, in our DFT code, 6 runs (576 atoms): 145 to 476 s each on one H100.", "HSE06 single point of carriers that the clean core traps, in the dipole's cell, with a search for lower electronic states, in our DFT code, 3 runs (576 atoms): 125 to 128 s each on one H100.", "dielectric-dependent r²SCAN hybrid single point of the defect in the dipole's cell, with a search for lower electronic states, in our DFT code (576 atoms): 159 s on one H100.", "dielectric-dependent r²SCAN hybrid single point of the host alone in the dipole's cell, with a search for lower electronic states, in our DFT code (576 atoms): 153 s on one H100.", "r²SCAN relaxation of the host alone in the perfect supercell, with a search for lower electronic states, in our DFT code (576 atoms): 46 s on one H100.", "r²SCAN relaxation of the defect in the perfect supercell, with a search for lower electronic states, in our DFT code, 5 runs (576 atoms): 50 to 101 s each on one H100.", "HSE06 single point of the defect in the perfect supercell, with a search for lower electronic states, in our DFT code (576 atoms): 124 s on one H100.", "HSE06 single point of the host alone in the perfect supercell, with a search for lower electronic states, in our DFT code (576 atoms): 111 s on one H200.", "dielectric-dependent r²SCAN hybrid single point of the defect in the perfect supercell, with a search for lower electronic states, in our DFT code (576 atoms): 166 s on one H100.", "dielectric-dependent r²SCAN hybrid single point of the host alone in the perfect supercell, with a search for lower electronic states, in our DFT code (576 atoms): 148 s on one H200."]}